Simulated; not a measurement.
{"formula": "La6RhIr2Au", "space_group": "R3", "property": "Mössbauer parameters", "of": {"nucleus": "193Ir"}, "method": {"name": "r²SCAN", "program": "dft", "known_error": "These runs use's own PAW data, which differ from the ground state's."}, "notes": ["Spin–orbit coupling is left out, which can move the gradients at and beside Ir and Au. In our tests it moved some heavy elements' by next to nothing, and Bi's in Bi₂Se₃ by over half."], "structure": {"cell": {"a": 7.345, "c": 20.221}, "sites": [["La", "9b", -0.0018, 0.3406, 0], ["La", "9b", 0.041, 0.6954, 0.8289], ["Rh", "3a", 0, 0, 0.0722], ["Ir", "3a", 0, 0, 0.2554], ["Ir", "3a", 0, 0, 0.75], ["Au", "3a", 0, 0, 0.568]], "relaxed_in": "r²SCAN", "starting_structure": "a calculated one from the Alexandria database"}, "values": {"sites": {"Ir1": {"isomer_shift_mm_per_s": 3.64, "quadrupole_splitting_mm_per_s": 0.48, "Vzz_1e21_V_per_m2": 3.14, "asymmetry": 0, "Vzz_axis": "along c"}, "Ir2": {"isomer_shift_mm_per_s": 3.72, "quadrupole_splitting_mm_per_s": -0.51, "Vzz_1e21_V_per_m2": -3.29, "asymmetry": 0, "Vzz_axis": "along c"}}, "mean_isomer_shift_mm_per_s": 3.68}, "ground_state": {"method": "r²SCAN", "program": "dft", "energy_above_hull_meV_per_atom": 60, "magnetic_order": "none"}, "notes_on_the_results": {"notes": ["The parameters are for atoms at rest. Velocities are for the γ ray of 73 keV. The splitting has the sign of eQVzz, for the ground level's tabulated quadrupole moment Q of +751 mb (Stone, IAEA, INDC(NDS)-0833, 2021). A site's number counts its element's sites in the structure's order.", "By Löwdin's projections in the DFT code, Ir1's d orbitals hold 8.13 electrons, and dxy + dx²−y² − (dxz + dyz)/2 − dz² is +0.02, with z along the axis of Vzz; Ir2's d orbitals hold 8.14 electrons, and dxy + dx²−y² − (dxz + dyz)/2 − dz² is −0.01, with z along the axis of Vzz. These counts move charge from anions to cations, so they compare only between sites with like neighbours, and to about 0.03 electron. A positive imbalance makes Vzz more positive, but uneven p orbitals, which aren't counted, often outweigh it.", "The isomer shift is against Ir metal, from the density at the nucleus by a straight line that is fitted to the measured shifts of 7 sites. So few sites make the known error itself unsure, and five of them are complex ions, which we calculated in salts of our own choice."]}, "run_times": {"this_property": ["r²SCAN single point with electric field gradients (10 atoms, 11×11×11 k-mesh): 2.4 min on 16 vCPUs (Intel Xeon).", "r²SCAN single point with electric field gradients on a coarser k-mesh as a check (10 atoms, 9×9×9 k-mesh): 6.5 min on 4 vCPUs (Intel Xeon).", "r²SCAN single point (10 atoms, 324 k-points): 24 s on 16 vCPUs (AMD EPYC).", "Together these used 71 vCPU-minutes."]}}